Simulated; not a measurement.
{"series": "Loss of iPr-fmd from M(iPr-fmd)2 as a radical, in the gas", "what_changes": "the central atom, M", "about": "These values are gathered from the members' own records, and the series may have further members that aren't given here. A pair of members is compared in the methods that have both. The methods disagree on it if two put it in opposite orders, each by more than any stated margin, and it's otherwise too close to tell if one is within that margin. Signs are counted likewise. A percentage is null where the mean size is within the margin. Agreement between methods doesn't show that they're right.", "quantities": [{"quantity": "the reaction's enthalpy at 298 K, in kJ/mol", "methods_and_checks": [{"for": ["Mg(iPr-fmd)2", "Ca(iPr-fmd)2", "Sr(iPr-fmd)2", "Ba(iPr-fmd)2", "Zn(iPr-fmd)2", "Ge(iPr-fmd)2", "Sn(iPr-fmd)2"], "about": "Single points, in Gaussian bases, on PBE0-D3(BJ) structures, with shared vibrational and spin–orbit terms. CCSD(T) is in a triple-zeta basis, with MP2's correction to quadruple zeta. A member may never have been made. The check that follows covers only the members that are marked as within it. On 36 measured main-group bond enthalpies (nearly all to H, halogens or alkyls, and none of them to Ga or In), ωB97M-V is off by a mean of 10 kJ/mol (3.1%), and passes the marks that were set beforehand."}, {"for": ["Mn(iPr-fmd)2", "Fe(iPr-fmd)2", "Ru(iPr-fmd)2", "Co(iPr-fmd)2", "Ni(iPr-fmd)2", "Pd(iPr-fmd)2", "Pt(iPr-fmd)2", "Cu(iPr-fmd)2"], "about": "Single points, in Gaussian bases, on PBE0-D3(BJ) structures, with shared vibrational and spin–orbit terms. CCSD(T) is in a triple-zeta basis, with MP2's correction to quadruple zeta. A member may never have been made. The check that follows covers only the members that are marked as within it. On 30 measured transition metals' bond enthalpies (nearly all to F, Cl or methyl, and none of them to Zr or Hf), ωB97M-V is off by a mean of 18 kJ/mol (4.8%), and passes the marks that were set beforehand."}], "members": [{"member": "Mg(iPr-fmd)2", "ωB97M-V": 451.6, "PBE0-D3(BJ)": 427.0, "r²SCAN-D4": 420.4, "ωB97M(2)": 439.3}, {"member": "Ca(iPr-fmd)2", "ωB97M-V": 449.8, "PBE0-D3(BJ)": 427.8, "r²SCAN-D4": 422.3, "ωB97M(2)": 438.3}, {"member": "Sr(iPr-fmd)2", "ωB97M-V": 426.4, "PBE0-D3(BJ)": 404.7, "r²SCAN-D4": 396.9, "ωB97M(2)": 417.0}, {"member": "Ba(iPr-fmd)2", "ωB97M-V": 414.3, "PBE0-D3(BJ)": 392.0, "r²SCAN-D4": 383.2, "ωB97M(2)": 403.4}, {"member": "Mn(iPr-fmd)2", "ωB97M-V": 403.1, "PBE0-D3(BJ)": 382.4, "r²SCAN-D4": 371.5, "ωB97M(2)": 393.9}, {"member": "Fe(iPr-fmd)2", "note": "In ωB97M-V, Fe(iPr-fmd) is a mixture of spins (⟨S²⟩ is 4.07, against 3.75 for a pure quartet), and its energy isn't corrected for that. The methods disagree on the spin of Fe(iPr-fmd): the sextet is lower in PBE0-D3(BJ) and r²SCAN-D4 and ωB97M(2). Every value is for the quartet.", "ωB97M-V": 422.9, "PBE0-D3(BJ)": 429.0, "r²SCAN-D4": 413.2, "ωB97M(2)": 430.6}, {"member": "Ru(iPr-fmd)2", "note": "The methods disagree on the spin of Ru(iPr-fmd): the doublet is lower in ωB97M(2). Every value is for the quartet.", "ωB97M-V": 427.4, "PBE0-D3(BJ)": 425.2, "r²SCAN-D4": 426.8, "ωB97M(2)": 456.6}, {"member": "Co(iPr-fmd)2", "ωB97M-V": 403.1, "PBE0-D3(BJ)": 400.1, "r²SCAN-D4": 388.7, "ωB97M(2)": 396.5}, {"member": "Ni(iPr-fmd)2", "note": "In ωB97M-V the triplet of Ni(iPr-fmd)2 is only 5 kJ/mol higher, which is too little to be sure of its spin.", "ωB97M-V": 335.8, "PBE0-D3(BJ)": 328.6, "r²SCAN-D4": 354.9, "ωB97M(2)": 375.0}, {"member": "Pd(iPr-fmd)2", "ωB97M-V": 316.9, "PBE0-D3(BJ)": 320.1, "r²SCAN-D4": 332.6, "ωB97M(2)": 353.4}, {"member": "Pt(iPr-fmd)2", "ωB97M-V": 442.1, "PBE0-D3(BJ)": 443.9, "r²SCAN-D4": 435.7, "ωB97M(2)": 472.0}, {"member": "Cu(iPr-fmd)2", "ωB97M-V": 260.1, "PBE0-D3(BJ)": 271.2, "r²SCAN-D4": 282.0, "ωB97M(2)": 249.5}, {"member": "Zn(iPr-fmd)2", "ωB97M-V": 371.1, "PBE0-D3(BJ)": 357.7, "r²SCAN-D4": 348.8, "ωB97M(2)": 378.6}, {"member": "Ge(iPr-fmd)2", "ωB97M-V": 304.8, "PBE0-D3(BJ)": 288.1, "r²SCAN-D4": 278.5, "ωB97M(2)": 311.7}, {"member": "Sn(iPr-fmd)2", "ωB97M-V": 309.6, "PBE0-D3(BJ)": 293.8, "r²SCAN-D4": 286.4, "ωB97M(2)": 315.9}], "agreement": {"margin": 4.0, "all methods": {"on_each_member's_sign": {"agree": 15, "disagree": 0}, "on_each_pair's_order": {"agree": 91, "disagree": 6, "too_close_to_tell": 8}}, "PBE0-D3(BJ) against ωB97M-V": {"on_each_member's_sign": {"agree": 15, "disagree": 0}, "on_each_pair's_order": {"agree": 93, "disagree": 3, "too_close_to_tell": 9}, "mean_difference": -9.83, "mean_absolute_difference_as_percent_of_the_mean_size": 3.3, "mean_absolute_difference_in_changes_between_members_as_percent_of_their_mean_size": 19.8}, "r²SCAN-D4 against ωB97M-V": {"on_each_member's_sign": {"agree": 15, "disagree": 0}, "on_each_pair's_order": {"agree": 94, "disagree": 6, "too_close_to_tell": 5}, "mean_difference": -13.1, "mean_absolute_difference_as_percent_of_the_mean_size": 5.4, "mean_absolute_difference_in_changes_between_members_as_percent_of_their_mean_size": 30.6}, "ωB97M(2) against ωB97M-V": {"on_each_member's_sign": {"agree": 15, "disagree": 0}, "on_each_pair's_order": {"agree": 96, "disagree": 4, "too_close_to_tell": 5}, "mean_difference": 6.18, "mean_absolute_difference_as_percent_of_the_mean_size": 4.1, "mean_absolute_difference_in_changes_between_members_as_percent_of_their_mean_size": 30.0}}}]}